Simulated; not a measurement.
{"formula": "Ta4Nb5", "space_group": "P-3m1", "property": "relaxed structure and formation energy", "method": {"name": "r²SCAN", "program": "dft", "known_error": "On alloys and other crystals with few anions or none in our tests, it missed measured formation enthalpies by 0.05 eV per atom and volumes by 1.5% on average. Its competing phases and elements may have used any of our builds. Put on one zero, their energies agreed within 0.13 meV per atom in nine of ten, but about one magnetic run in fifty ended in another state."}, "notes": ["A learned potential took the relaxation's first steps, and DFT finished it. No distortion of lower symmetry was looked for, except any that an order of spins or orbitals brings, so the crystal may be unstable against one.", "The values with spin–orbit coupling rest on a further run, with no atom moved. All the others leave it out.", "The hull is built from a list of measured and predicted phases of these elements, in the same method. Most of those were relaxed by a learned potential and then loosely by DFT, which in a few left the potential's cell as it was.", "In our tests the cohesive energies of 22 transition metals missed by 0.4 eV per atom on average, and a compound carries its elements' errors in proportion.", "The states at the Fermi level are averaged over about 0.1 eV.", "A label such as Ta1 counts that element's sites, in the structure's order.", "The formation energy is relative to bcc Ta and bcc Nb."], "values": {"formation_energy_eV_per_atom": 0.0, "energy_above_hull_meV_per_atom": 6, "cohesive_energy_eV_per_atom": 7.11, "band_gap_eV": 0.0, "states_at_fermi_level_per_eV_per_atom": 1.26, "unenhanced_sommerfeld_coefficient_mJ_per_K2_per_mol_of_atoms": 2.97, "density_g_per_cm3": 12.17, "volume_Å3_per_atom": 18.01, "magnetic_order": "none", "formation_energy_with_spin_orbit_eV_per_atom": -0.003, "band_gap_with_spin_orbit_eV": 0.0, "states_at_fermi_level_with_spin_orbit_per_eV_per_atom": 1.27, "dimensions_of_bonding": 3, "is_polar": false, "nearest_neighbours_Å": {"Nb–Nb": 2.84, "Ta–Nb": 2.84}, "neighbours": {"Ta1": "10 Nb (7 at 2.84 to 2.88 and 3 at 3.29 Å) and 4 Ta (1 at 2.89 and 3 at 3.28 Å)", "Ta2": "8 Nb (3 at 2.85, 2 at 2.86 and 3 at 2.87 Å) and 6 Ta (3 at 3.28 and 3 at 3.34 Å)", "Nb1": "8 Ta (2 at 2.84 and 6 at 2.87 Å) and 6 Nb at 3.29 Å", "Nb2": "7 Nb (4 at 2.84 and 3 at 3.34 Å) and 7 Ta (1 at 2.86, 3 at 2.88 and 3 at 3.29 Å)", "Nb3": "7 Nb (1 at 2.84, 3 at 3.29 and 3 at 3.34 Å) and 7 Ta (3 at 2.85 and 4 at 2.86 Å)"}, "lowest_mixture_of_other_formulas": [{"formula": "Ta2Nb3", "space_group": "C2/m", "share_of_atoms": 0.926, "formation_energy_eV_per_atom": -0.005, "structure_is_by_analogy": true}, {"formula": "Ta", "space_group": "P-42_1m", "share_of_atoms": 0.074, "formation_energy_eV_per_atom": -0.01, "lies_below_the_elements_reference": true, "structure_is_from": "the Materials Project"}], "energy_above_that_mixture_meV_per_atom": 6}, "structure": {"cell": {"a": 4.675, "c": 8.564}, "sites": [["Ta", "2c", 0, 0, 0.3313], ["Ta", "2d", "1/3", "2/3", 0.1145], ["Nb", "1a", 0, 0, 0], ["Nb", "2d", "1/3", "2/3", 0.4487], ["Nb", "2d", "1/3", "2/3", 0.7801]], "relaxed_in": "r²SCAN", "before_relaxation": {"source": "a guess, made by putting other elements into another crystal's structure, and relaxing or resizing it with learned potentials", "space_group": "P-3m1", "cell": {"a": 4.689, "c": 8.595}, "sites": [["Ta", "2c", 0, 0, 0.3315], ["Ta", "2d", "1/3", "2/3", 0.1132], ["Nb", "1a", 0, 0, 0], ["Nb", "2d", "1/3", "2/3", 0.4466], ["Nb", "2d", "1/3", "2/3", 0.7796]]}}, "notes_on_the_results": {"notes": ["Another structure of this formula, one from OQMD in space group I4/mmm, lies 2 meV per atom below the crystal, which counts as a tie, and has nearly the same volume.", "The relaxed crystal is itself among the listed phases, one built by analogy with a form of Ta₄Nb₂W₃.", "No lower state came from starting with parallel or opposed spins."]}, "run_times": {"relaxation_and_ground_state": ["The learned potential PET-MAD, first guess at the structure, which DFT may not use (9 atoms): 14 s on 4 vCPUs (Intel Xeon).", "r²SCAN single point, 19 runs (9 atoms): from 9 s (243 k-points, light settings) to 27 s (243 k-points, spin-polarised, light settings) on 4 vCPUs (Intel Xeon), summing to 6.1 min.", "r²SCAN relaxation (9 atoms, 288 k-points, 5 steps): 8 s on 16 vCPUs (Intel Xeon).", "r²SCAN single point with band energies (9 atoms, 375 k-points, bands at 161 k-points): 14 s on 16 vCPUs (Intel Xeon).", "r²SCAN single point with density of states (9 atoms, 144 k-points, 1,152-point k-mesh for the density of states): 24 s on 4 vCPUs (Intel Xeon).", "r²SCAN+SOC single point with density of states (9 atoms, 144 k-points, 1,152-point k-mesh for the density of states): 37 s on 16 vCPUs (Intel Xeon).", "Together these used 43 vCPU-minutes."]}}